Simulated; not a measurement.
{"formula": "KCrO2", "space_group": "R-3m", "property": "altermagnetism and spin splitting", "method": {"name": "r²SCAN+U (U = 1 eV on Cr)", "program": "dft", "known_error": "Its classing of a given order agreed with a second analysis for all 137 antiferromagnets in our tests, so it is as sure as the calculated order and structure."}, "notes": ["These values belong to the calculated collinear order, which may well not be the real one, and another order would have others.", "The remaining notes are on the crystal's structure and ground state.", "In our tests on oxides, the gap in r²SCAN with a U missed measured ones by 0.5 eV on average, and was about as often too wide as too narrow.", "r²SCAN+U can choose the wrong magnetic order, or give one to a crystal that really has none."], "caution": "The crystal's structure or ground state is in some doubt; see the notes after the results.", "values": {"is_altermagnet": false, "largest_spin_moment_within_a_sphere_μB": 2.49}, "structure": {"cell": {"a": 3.055, "c": 17.85}, "sites": [["K", "3a", 0, 0, 0], ["Cr", "3b", 0, 0, 0.5], ["O", "6c", 0, 0, 0.2236]], "relaxed_in": "r²SCAN+U (U = 1 eV on Cr)", "starting_structure": "a measured one from the Crystallography Open Database"}, "ground_state": {"method": "r²SCAN+U", "program": "dft", "energy_above_hull_meV_per_atom": 0, "magnetic_order": "antiferromagnetic"}, "notes_on_the_results": {"notes": ["In the calculated order, spins are opposed in 1/3 of the Cr–Cr pairs at 3.06 Å. The real crystal's pattern can be another.", "It isn't an altermagnet, since a translation takes one spin's atoms to the other's, which makes the two spins' bands the same at every k-point. None of the orders that were searched is one.", "The remaining notes are on the crystal's structure and ground state.", "The lowest calculated mixture of competing phases rests on the fitted energy of Cr, with which that metal's compounds are usually off by 0.1 eV for each of its atoms, and seldom by over 0.3. Alloys and other metal-rich compounds of Cr are left out in r²SCAN+U, and one of them might lower the mixture."]}}